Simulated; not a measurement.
{"formula": "Ca2CoTiO6", "space_group": "P2_1/c", "property": "Bader charges", "method": {"name": "r²SCAN+U (U = 2.3 eV on Co and 1.4 eV on Ti), with Bader's analysis of the density", "program": "our DFT code", "known_error": "In our tests on over 100 crystals, our DFT code's and VASP's mean charges of an element differed by 0.01 e in the median, and by about 0.3 e at most, in perchlorates, where our DFT code's match a calculation with all the electrons."}, "notes": ["A Bader charge is not an oxidation state: in a salt it's usually smaller, and in an alloy it also counts how the atoms share the space.", "Our own script averages the atoms' charges, and gives any maximum of the density on a bond between two like atoms of a non-metal or metalloid to those atoms.", "The remaining notes are on the crystal's structure and ground state.", "In our tests on oxides, the gap in r²SCAN with a U missed measured ones by 0.5 eV on average, and was about as often too wide as too narrow.", "r²SCAN+U can choose the wrong magnetic order, or give one to a crystal that really has none."], "values": {"mean_charges_e": {"Ca": 1.6, "Co": 1.72, "Ti": 2.35, "O": -1.21}, "mean_basin_volumes_Å3": {"Ca": 11.0, "Co": 6.6, "Ti": 6.7, "O": 11.7}}, "structure": {"cell": {"a": 5.293, "b": 5.324, "c": 9.16, "beta": 125.18}, "sites": [["Ca", "4e", 0.2424, 0.036, 0.7494], ["Co", "2a", 0, 0, 0], ["Ti", "2d", 0.5, 0, 0.5], ["O", "4e", 0.1721, 0.2181, 0.4645], ["O", "4e", 0.2468, 0.7096, 0.4644], ["O", "4e", 0.3132, 0.0124, 0.2449]], "relaxed_in": "r²SCAN+U (U = 2.3 eV on Co and 1.4 eV on Ti)", "starting_structure": "a calculated one from the Alexandria database"}, "ground_state": {"method": "r²SCAN+U", "program": "our DFT code", "energy_above_hull_meV_per_atom": 53, "magnetic_order": "antiferromagnetic"}, "run_times": {"this_property": ["Our DFT code, r²SCAN+U single point with Bader charges (40 atoms, 96 k-points, spin-polarised): 96 s on 16 vCPUs (AMD EPYC)."]}}